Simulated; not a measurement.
{"formula": "In2SiF6", "space_group": "P-3m1", "property": "spin–orbit splittings at the band edges", "method": {"name": "r²SCAN with spin–orbit coupling", "program": "dft", "known_error": "In our tests on 11 semiconductors with no atom heavier than tellurium, r²SCAN's split-off energies were typically 5% under the measured ones (in Carrier and Wei, arXiv:cond-mat/0403409), while its gaps are usually too narrow, and its spin splittings have had only one test against measurement (Sakano et al., arXiv:1205.3005)."}, "notes": ["The bands, and so the gap, were made self-consistent with spin–orbit coupling, with no atom moved.", "The crystal has an inversion, which with time reversal keeps every level twofold, so no band's spins are split.", "Coordinates of k are in the reciprocal axes of the conventional cell.", "The remaining notes are on the crystal's structure and ground state.", "The gap of a halide in r²SCAN is typically 25 to 35% too narrow, by our tests."], "caution": "The crystal's structure or ground state is in some doubt; see the notes after the results.", "structure": {"cell": {"a": 5.684, "c": 4.976}, "sites": [["In", "2d", "1/3", "2/3", 0.2963], ["Si", "1a", 0, 0, 0], ["F", "6i", 0.1419, 0.8581, 0.8057]], "relaxed_in": "r²SCAN", "starting_structure": "a calculated one from the Alexandria database"}, "values": {"r²SCAN_gap_without_the_coupling_eV": 4.23, "r²SCAN_gap_with_the_coupling_eV": 4.2, "valence_top_at": "near k = (0, 0.38, 0.25)", "conduction_bottom_at": "K", "valence_spin_splitting_meV": 0, "valence_spin_splitting_coefficient_α_eV_Å": 0, "conduction_spin_splitting_meV": 0, "conduction_spin_splitting_coefficient_α_eV_Å": 0}, "ground_state": {"method": "r²SCAN", "program": "dft", "energy_above_hull_meV_per_atom": 19, "magnetic_order": "none"}, "notes_on_the_results": {"notes": ["Without the coupling, neither edge is a threefold level that lies clear of the other bands, so no split-off energy is given.", "The remaining notes are on the crystal's structure and ground state.", "The crystal lies 19 meV per atom above another structure of this formula, one built by analogy with a form of In₂TiF₆, in space group Fmmm."]}, "run_times": {"this_property": ["r²SCAN+SOC single point with band energies (9 atoms, 80 k-points, with a search for the band edges over many further k-points): 5 s on 16 vCPUs (AMD EPYC)."]}}